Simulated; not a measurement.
{"formula": "TiNi", "space_group": "P-3", "property": "relaxed structure and formation energy", "method": {"name": "r²SCAN", "program": "dft", "known_error": "On alloys and other crystals with few anions or none in our tests, it missed measured formation enthalpies by 0.05 eV per atom and volumes by 1.5% on average. Its competing phases and elements may have used one too. Put on one zero, their energies agreed within 0.13 meV per atom in nine of ten, but about one magnetic run in fifty ended in another state."}, "notes": ["The hull is built from a list of measured and predicted phases of these elements, in the same method. Most of those were relaxed by a learned potential and then loosely by DFT, which in a few left the potential's cell as it was.", "In our tests the cohesive energies of 22 transition metals missed by 0.4 eV per atom on average, and a compound carries its elements' errors in proportion.", "The states at the Fermi level are averaged over about 0.1 eV.", "A label such as Ti1 counts that element's sites, in the structure's order.", "The formation energy is relative to ω-Ti (lower in r²SCAN than its usual form) and ferromagnetic fcc Ni.", "A real form can lie above another if it is made at high pressure or temperature. DFT can also misrank two forms, as r²SCAN puts rutile above anatase, and hcp Co above bcc."], "caution": "Some of these results are doubtful; see the notes after them.", "structure": {"cell": {"a": 7.222, "c": 5.313}, "sites": [["Ti", "1a", 0, 0, 0], ["Ti", "2d", "1/3", "2/3", 0.0513], ["Ti", "6g", 0.0145, 0.3464, 0.3489], ["Ni", "1b", 0, 0, 0.5], ["Ni", "2d", "1/3", "2/3", 0.5994], ["Ni", "6g", 0.0299, 0.3399, 0.8638]], "relaxed_in": "r²SCAN", "before_relaxation": {"source": "a measured one from the Crystallography Open Database", "space_group": "P-3", "cell": {"a": 7.341, "c": 5.27}, "sites": [["Ti", "1a", 0, 0, 0], ["Ti", "2d", "1/3", "2/3", 0.023], ["Ti", "6g", 0.0067, 0.3477, 0.3348], ["Ni", "1b", 0, 0, 0.5], ["Ni", "2d", "1/3", "2/3", 0.561], ["Ni", "6g", 0.0182, 0.3439, 0.8558]]}}, "values": {"formation_energy_eV_per_atom": -0.366, "energy_above_hull_meV_per_atom": 34, "cohesive_energy_eV_per_atom": 5.03, "band_gap_eV": 0.0, "states_at_fermi_level_per_eV_per_atom": 0.7, "unenhanced_sommerfeld_coefficient_mJ_per_K2_per_mol_of_atoms": 1.64, "density_g_per_cm3": 6.64, "volume_Å3_per_atom": 13.33, "magnetic_order": "antiferromagnetic", "kind_of_order_is_decided_in_this_method": false, "net_moment_μB_per_formula_unit": 0.0, "dimensions_of_bonding": 3, "is_polar": false, "nearest_neighbours_Å": {"Ti–Ni": 2.4}, "neighbours": {"Ti1": "8 Ni (6 at 2.46 and 2 at 2.66 Å) and 6 Ti at 3.07 Å", "Ti2": "8 Ni at 2.40 to 2.91 Å and 3 Ti at 2.80 Å", "Ti3": "8 Ni at 2.48 to 2.74 Å and 5 Ti at 2.80 to 3.07 Å", "Ni1": "8 Ti (6 at 2.58 and 2 at 2.66 Å) and 6 Ni at 3.05 Å", "Ni2": "8 Ti at 2.40 to 2.91 Å and 3 Ni at 2.68 Å", "Ni3": "8 Ti at 2.46 to 2.74 Å and 5 Ni at 2.68 to 3.05 Å"}, "lowest_mixture_of_other_formulas": [{"formula": "Ti7Ni6", "space_group": "R-3m", "share_of_atoms": 0.696, "formation_energy_eV_per_atom": -0.349, "structure_is_from": "OQMD"}, {"formula": "Ti7Ni10", "space_group": "Cmce", "share_of_atoms": 0.304, "formation_energy_eV_per_atom": -0.412, "structure_is_by_analogy": true}], "energy_above_that_mixture_meV_per_atom": 2}, "measured": ["Measured at an unlisted temperature: a = 7.341 Å and c = 5.270 Å (Sitepu, Powder Diffraction, 2009; COD 9014315). The relaxed volume is 2.4% smaller. In the measured cell, the relaxed fractional coordinates put every atom within 0.21 Å of its measured place. One Ni atom's 3 nearest Ni in the measured crystal lie at a mean of 2.81 Å, and in the relaxed one the same atoms lie at a mean of 2.68 Å. Either the calculation or the measurement may be at fault, since published coordinates are often much less sure than the cell.", "Measured on NiTi (phase not stated): band gap 0 eV (metallic, no gap).", "Measured on NiTi (austenite, Pm-3m): band gap 0 eV (metallic, no gap).", "Measured on NiTi (austenite, Pm-3m): density 6.45 g/cm³ (typical value for wire).", "Measured on NiTi (phase not stated): density 6.45 g/cm³ (55-Nitinol, near-equiatomic).", "Measured on NiTi (phase not stated): density 6.45 g/cm³ (near-equiatomic alloy).", "Measured on NiTi (B2, Pm-3m): formation enthalpy -0.351 eV/atom (298.15 K, calorimetry).", "Measured on NiTi (phase not stated): formation enthalpy -66.53 kJ/mol (298 K).", "Measured: volume 13.66 Å³/atom (diffraction)."], "notes_on_the_results": {"notes": ["DFT reaches this structure both by itself and after a learned potential has taken the relaxation's first steps. No distortion of lower symmetry was looked for, except any that an order of spins or orbitals brings, so the crystal may be unstable against one.", "The crystal lies 34 meV per atom above another structure of this formula, one from the Materials Project in space group P2_1/m. That structure has a formation energy of −0.400 eV per atom and 13.5 Å³ per atom, and is listed with 12 atoms in its primitive cell. On its own mesh of k-points, that structure's gap is zero in r²SCAN.", "The magnetic order is undecided, since the lowest states are too close to rank with confidence. DFT often gives a metal weak moments that the real one lacks, so this one's may not be real."]}, "run_times": {"relaxation_and_ground_state": ["r²SCAN single point, 2 runs (18 atoms, spin-polarised): 37 s (48 k-points) and 41 s (36 k-points) on 4 vCPUs (AMD EPYC).", "r²SCAN single point, 13 runs: from 8 s (18 atoms, 243 k-points, light settings) to 90 s (36 atoms, 192 k-points, spin-polarised) on 16 vCPUs, summing to 8.6 min.", "r²SCAN relaxation, 2 runs (18 atoms, spin-polarised, 6 steps): 25 s (80 k-points) and 37 s (175 k-points) on 16 vCPUs (AMD EPYC).", "r²SCAN single point, 12 runs (18 atoms, 243 k-points, spin-polarised, light settings): 90 s to 12 min each on 16 vCPUs, summing to 55 min.", "r²SCAN single point, 11 runs (spin-polarised, light settings): from 5.6 min (18 atoms, 243 k-points) to 22 min (72 atoms, 96 k-points) on 32 vCPUs, summing to 2.0 h.", "r²SCAN single point, with its SCF unconverged, 4 runs (18 atoms, 243 k-points, spin-polarised, light settings): 5.1 to 9.1 min each on 16 vCPUs (AMD EPYC), summing to 30 min.", "r²SCAN single point with band energies (36 atoms, 192 k-points, bands at 104 k-points, spin-polarised): 2.4 min on 16 vCPUs (AMD EPYC).", "Together these used 89 vCPU-hours."]}}